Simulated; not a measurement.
{"material": "amorphous Hf₅₂Y₂₇Si₂₁ oxide", "family": "amorphous high-κ oxides", "design": {"base": "Hf", "second": "Si", "second_percent": 21, "third": "Y", "third_percent": 27, "fourth": null, "fourth_percent": 0, "nitrogen": 0}, "nominal_atomic_percent": {"Hf": 18.15, "O": 65.1, "Si": 7.33, "Y": 9.42}, "method": "One cell of this glass, which learned potentials quenched from the melt and DFT then relaxed. One cell's values scatter about the glass's. Springs kept the hot anions from pairing. So fast a quench leaves more disorder than a real glass has, and the composition may really crystallise or unmix. VASP then calculated the cells in r²SCAN+rVV10 at one k-point, without spin. A cell counts as relaxed if no force is over 0.15 eV/Å. A learned potential proposes how the ions follow a strain or a field, and directions in which it slides are pinned. That can leave one cell's modulus a fifth too high. The moduli are Voigt's averages, an upper bound. Neighbours are counted within 1.32 times the cation's usual distance to its three nearest anions, and their means are over the cations. The mean bond length averages each kind of bond's median. The formation energy is from the elements' crystals and molecules, whose runs had their own cutoff and k-meshes, with no correction. The electrons' responses are plain r²SCAN's. The spectrum is of independent electrons on a finer mesh, with the empty bands raised by HSE06's shift. Tauc's line is fitted where α is 30,000 to 200,000 per cm, and no gap is given where it ends well below the cells' lowest transitions. The index is at 633 nm, from ε∞ in a finite field, with that spectrum's dispersion.", "check_against_measurements": {"summary": "Against measurements on dense films and bulk glasses of oxides and oxynitrides, this method's mean error, and its root-mean-square error in a change, were: density 1% low and 5% (45 cases); Young's modulus 18% low and 21% (29 cases); index 1% high and 3% (34 cases); dielectric constant κ 3% low and 37% (76 cases); Tauc gap 13% low and 23% (31 cases, and 1 with no value). Over amorphous materials of all sorts, they were 1% high and 2% for 50 bond lengths, and 1% high and 13% for 53 coordination numbers. No formation energy or thermal conductivity was compared.", "properties": {"density": {"bar": "met", "least_change_taken_as_resolved": "12%"}, "Young's modulus": {"bar": "missed, with an error in a change of 21% (23% among films), against a bar of 11% and 64% for predicting no change", "least_change_taken_as_resolved": "26%"}, "refractive index": {"bar": "missed, with an error in a change of 4.1% among films, against a bar of 3.5% and 19% for predicting no change", "least_change_taken_as_resolved": "7%"}, "dielectric constant κ": {"bar": "missed, with an error in a change of 37% (45% among films), against a bar of 15% and 90% for predicting no change", "least_change_taken_as_resolved": "57%"}, "Tauc gap": {"bar": "missed, with an error in a change of 23%, against a bar of 9% and 39% for predicting no change", "least_change_taken_as_resolved": "26%"}, "mean bond length": {"bar": "missed, with an error in a change of 2.7% among films, against a bar of 2% and 22% for predicting no change", "least_change_taken_as_resolved": "4%"}, "mean coordination number": {"bar": "missed, with an error in a change of 13% (15% among films), against a bar of 10% and 69% for predicting no change", "least_change_taken_as_resolved": "17%"}}}, "atoms_in_the_cell": {"Hf": 18, "O": 64, "Si": 8, "Y": 8}, "density_g_per_cm3": 6.927, "mean_coordination": 5.882, "mean_bond_length_angstrom": 2.09, "formation_energy_ev_per_atom": -3.588, "static_dielectric_constant": 13.772, "refractive_index": 1.944, "tauc_gap_ev": 5.517, "electronic_dielectric_constant": 3.683, "hse06_gap_between_levels_at_gamma_ev": 5.292, "failures": ["It gave no elastic constants. They came out unstable, which this method's noise can cause."], "structure_from_the_learned_potential": {"cubic_cell_side_angstrom": 10.76, "positions_angstrom": {"Hf": [[8.281, 0.291, 1.392], [0.268, 7.949, 4.426], [5.085, 7.055, 6.828], [2.151, 1.135, 0.727], [1.587, 2.937, 8.968], [5.103, 1.765, 10.121], [6.504, 3.047, 1.963], [6.15, 9.943, 6.999], [7.17, 3.967, 7.988], [1.171, 5.157, 2.438], [1.463, 7.981, 0.736], [3.898, 4.959, 0.53], [9.158, 7.344, 1.158], [4.402, 2.442, 6.569], [3.609, 2.973, 3.458], [5.895, 4.913, 4.619], [9.592, 2.965, 0.08], [2.638, 10.592, 5.437]], "O": [[5.146, 4.51, 2.78], [8.203, 10.39, 10.184], [10.385, 0.779, 6.73], [5.692, 0.853, 6.053], [6.341, 8.46, 5.727], [6.258, 8.861, 0.168], [1.896, 8.684, 5.437], [8.645, 5.322, 7.331], [3.966, 4.103, 5.187], [4.745, 6.552, 4.902], [5.616, 2.073, 3.451], [4.852, 8.404, 2.181], [0.413, 3.276, 7.113], [2.403, 7.823, 9.524], [10.012, 9.249, 7.755], [2.907, 3.422, 7.51], [7.167, 7.226, 2.071], [8.484, 6.525, 10.302], [1.355, 8.472, 2.718], [10.089, 2.038, 8.969], [1.524, 6.132, 4.178], [0.655, 3.672, 10.58], [0.883, 1.742, 2.167], [0.812, 6.02, 8.192], [1.438, 3.358, 4.096], [7.283, 8.668, 8.378], [5.229, 6.409, 0.371], [8.024, 10.625, 6.417], [9.972, 1.006, 0.521], [5.566, 2.614, 8.364], [9.999, 6.977, 6.016], [1.609, 0.95, 9.329], [5.97, 5.568, 7.701], [3.342, 0.466, 7.243], [4.556, 8.77, 7.686], [9.542, 7.191, 3.298], [3.974, 0.185, 0.026], [9.762, 2.246, 4.045], [8.472, 2.626, 6.89], [1.054, 0.619, 4.525], [6.263, 3.448, 5.98], [10.042, 4.265, 2.292], [3.955, 9.829, 4.19], [6.327, 1.152, 0.941], [3.211, 2.628, 10.327], [5.88, 10.714, 9.036], [8.944, 9.262, 1.829], [7.251, 10.666, 3.274], [9.736, 9.449, 5.009], [0.228, 6.393, 1.164], [7.525, 6.139, 5.063], [10.444, 8.305, 10.422], [2.745, 6.47, 1.58], [2.691, 3.976, 1.897], [8.369, 2.421, 1.687], [3.468, 1.358, 2.228], [3.387, 1.688, 4.97], [3.152, 6.393, 7.248], [2.864, 5.239, 9.641], [5.454, 3.568, 0.343], [1.606, 9.971, 0.32], [7.639, 3.825, 3.646], [9.743, 4.656, 4.92], [8.038, 3.571, 9.747]], "Si": [[8.938, 5.782, 5.797], [0.632, 1.925, 3.728], [2.306, 6.418, 8.657], [9.96, 2.233, 7.354], [9.572, 10.137, 6.48], [6.923, 9.574, 9.648], [9.279, 3.78, 3.623], [5.869, 7.621, 1.175]], "Y": [[3.237, 9.922, 9.029], [5.054, 10.664, 2.489], [1.77, 4.752, 6.071], [10.477, 10.432, 9.657], [9.563, 7.11, 8.545], [7.806, 8.478, 3.926], [3.319, 7.763, 3.661], [7.389, 1.616, 5.027]]}}, "structure_relaxed_by_dft": {"cubic_cell_side_angstrom": 10.744, "positions_angstrom": {"Hf": [[8.273, 0.292, 1.381], [0.27, 7.934, 4.399], [5.078, 7.046, 6.818], [2.129, 1.168, 0.709], [1.605, 3.047, 8.983], [5.11, 1.772, 10.097], [6.51, 3.066, 1.937], [6.092, 9.948, 6.991], [7.17, 3.945, 7.989], [1.17, 5.116, 2.374], [1.44, 7.976, 0.716], [3.896, 4.928, 0.516], [9.132, 7.336, 1.165], [4.417, 2.465, 6.545], [3.622, 2.949, 3.438], [5.887, 4.915, 4.601], [9.597, 2.987, 0.144], [2.651, 10.575, 5.442]], "O": [[5.146, 4.519, 2.745], [8.214, 10.388, 10.145], [10.353, 0.739, 6.863], [5.682, 0.87, 6.012], [6.294, 8.462, 5.721], [6.292, 8.874, 0.198], [1.904, 8.657, 5.41], [8.633, 5.302, 7.321], [3.978, 4.088, 5.157], [4.734, 6.546, 4.881], [5.602, 2.087, 3.419], [4.828, 8.385, 2.159], [0.448, 3.259, 7.054], [2.369, 7.775, 9.495], [9.98, 9.179, 7.749], [2.925, 3.417, 7.493], [7.137, 7.18, 2.064], [8.46, 6.482, 10.298], [1.344, 8.478, 2.685], [10.145, 2.176, 8.995], [1.507, 6.115, 4.118], [0.721, 3.659, 10.715], [0.857, 1.689, 2.195], [0.793, 5.926, 8.196], [1.43, 3.345, 4.068], [7.261, 8.636, 8.358], [5.185, 6.426, 0.318], [7.988, 10.598, 6.42], [9.97, 1.009, 0.498], [5.573, 2.607, 8.335], [10.012, 6.957, 5.997], [1.639, 1.029, 9.313], [5.96, 5.541, 7.665], [3.397, 0.417, 7.246], [4.549, 8.727, 7.726], [9.51, 7.173, 3.291], [3.97, 0.215, 0.04], [9.731, 2.243, 4.059], [8.467, 2.607, 6.919], [1.013, 0.622, 4.612], [6.281, 3.449, 5.96], [9.993, 4.266, 2.264], [3.959, 9.819, 4.179], [6.34, 1.173, 0.928], [3.235, 2.668, 10.323], [5.874, 10.701, 9.03], [8.896, 9.245, 1.857], [7.228, 10.668, 3.268], [9.715, 9.427, 5.017], [0.215, 6.387, 1.142], [7.513, 6.151, 5.066], [10.391, 8.335, 10.437], [2.714, 6.434, 1.544], [2.719, 3.943, 1.891], [8.379, 2.4, 1.739], [3.432, 1.333, 2.236], [3.37, 1.684, 4.974], [3.133, 6.372, 7.219], [2.835, 5.173, 9.598], [5.463, 3.577, 0.319], [1.623, 9.963, 0.257], [7.613, 3.844, 3.629], [9.723, 4.643, 4.907], [8.013, 3.545, 9.78]], "Si": [[8.931, 5.777, 5.789], [0.618, 1.903, 3.757], [2.287, 6.375, 8.626], [9.971, 2.253, 7.373], [9.533, 10.098, 6.495], [6.93, 9.559, 9.625], [9.249, 3.775, 3.61], [5.853, 7.607, 1.156]], "Y": [[3.222, 9.896, 9.049], [5.041, 10.649, 2.462], [1.78, 4.733, 6.013], [10.478, 10.456, 9.588], [9.539, 7.079, 8.546], [7.769, 8.471, 3.92], [3.31, 7.746, 3.645], [7.385, 1.61, 4.997]]}}, "run_times": ["melt and quench on the learned potential PET-MAD-S 1.6 (with VASP's single points, to correct its pressure), 6 runs (98 to 103 atoms): 6,054 to 7,812 s each on 4 vCPUs (AMD EPYC).", "r²SCAN+rVV10 relaxation in VASP, 6 runs (98 to 103 atoms): 264 to 764 s each on 16 vCPUs (AMD EPYC, Intel Xeon).", "r²SCAN response to a field in VASP, 4 runs (98 to 100 atoms): 994 to 2,345 s each on 16 vCPUs (AMD EPYC, Intel Xeon).", "r²SCAN+rVV10 force constants in VASP, 4 runs (98 to 100 atoms): 741 to 1,071 s each on 16 vCPUs (AMD EPYC).", "r²SCAN+rVV10 elastic constants in VASP, 5 runs (98 to 103 atoms): 900 to 1,162 s each on 16 vCPUs (AMD EPYC, Intel Xeon).", "HSE06 levels in VASP, 4 runs (98 to 100 atoms): 114 to 282 s each on 16 vCPUs (AMD EPYC, Intel Xeon).", "r²SCAN optical spectrum in VASP, 4 runs (98 to 100 atoms): 613 to 1,107 s each on 16 vCPUs (AMD EPYC, Intel Xeon).", "r²SCAN+rVV10 elastic constants in VASP, with no result: 1,373 s on 16 vCPUs (Intel Xeon)."]}